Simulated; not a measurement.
{"formula": "CsAg5F8", "space_group": "C2/m", "property": "plasma frequency and Fermi velocity", "method": {"name": "r²SCAN", "program": "The DFT code and BoltzTraP2 26.3.1", "known_error": "In our tests on 28 metals, its plasma frequencies missed the measured ones by 13% in the median and were mostly too high, most of all in the magnets Fe and FeSn, at 1.7 and 2.6 times the measured."}, "notes": ["BoltzTraP2 interpolated the bands from 706 irreducible k-points. The sums over the Fermi surface are at 300 K, without spin–orbit coupling. The plasma frequency is Drude's, unscreened. All electrons are taken to have one mean free path λ, which isn't calculated. Correlations that make electrons heavier are left out.", "These are the figures of the magnetic order that is given, and can change much with that order.", "The remaining notes are on the crystal's structure and ground state.", "Without a U, r²SCAN can turn an insulating oxide or halide with moments into a metal.", "r²SCAN can give a metal moments that are too large, or that the real one lacks, and can choose the wrong order."], "caution": "The crystal's structure or ground state is in some doubt; see the notes after the results.", "values": {"plasma_frequency_eV": 0.66, "rms_fermi_velocity_1e5_m_per_s": 1.08, "resistivity_times_mean_free_path_1e-16_ohm_m2": 130, "lowest_plasma_frequency_eV": 0.24, "highest_plasma_frequency_eV": 0.92, "resistivity_times_mean_free_path_along_best_axis_1e-16_ohm_m2": 61.0, "resistivity_times_mean_free_path_along_worst_axis_1e-16_ohm_m2": null, "spin_polarisation_of_current_percent": -100}, "structure": {"cell": {"a": 16.504, "b": 3.669, "c": 7.913, "beta": 106.19}, "sites": [["Cs", "2a", 0, 0, 0], ["Ag", "2d", 0, 0.5, 0.5], ["Ag", "4i", 0.1614, 0, 0.4303], ["Ag", "4i", 0.1995, 0, 0.8297], ["F", "4i", 0.0736, 0, 0.6657], ["F", "4i", 0.2849, 0, 0.3492], ["F", "4i", 0.3279, 0, 0.9928], ["F", "4i", 0.4274, 0, 0.6884]], "relaxed_in": "r²SCAN", "starting_structure": "a calculated one from the Alexandria database"}, "ground_state": {"method": "r²SCAN", "program": "dft", "energy_above_hull_meV_per_atom": 64, "magnetic_order": "ferromagnetic", "kind_of_order_is_decided_in_this_method": false}, "notes_on_the_results": {"notes": ["The plasma frequency is 0.92 eV along b, 0.62 at 7° from a and 0.24 at 7° from the normal to the ab plane, with a root mean square of 0.66.", "The resistivity times λ is 61.0 × 10⁻¹⁶ Ω m² along b, 173 at 7° from a and 1000 at 7° from the normal to the ab plane, with a harmonic mean of 130. A product of over 999 isn't given as a value, since it is only rough, and the k-mesh's noise can make it far too low.", "The mean plasma frequency is 0.00 eV for the majority spin and 0.66 eV for the minority spin, which add in squares. In these sums the two spins have 0.00 and 0.23 states per eV and atom. With one relaxation time, the current's spin polarisation is 100%, in favour of the minority spin.", "The remaining notes are on the crystal's structure and ground state.", "The magnetic order is undecided, since the lowest states are too close to rank with confidence.", "The ground state's Fermi level lies about 0.4 eV below a gap of about 1.4 eV, with 2 holes between them for every 14 atoms."]}, "run_times": {"this_property": ["r²SCAN single point with band energies, 6 runs (14 atoms, 450 k-points, spin-polarised): from 50 s (bands at 353 k-points) to 2.3 min (bands at 262 k-points) on 16 vCPUs (Intel Xeon), summing to 7.8 min.", "BoltzTraP2, band interpolation and Boltzmann transport, 3 runs (14 atoms, 9 bands): from 4 s (262 irreducible k-points) to 6 s (112 irreducible k-points) on 4 vCPUs (Intel Xeon), summing to 15 s.", "Together these used 2.1 vCPU-hours."]}}